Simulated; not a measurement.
{"formula": "HfZrS6", "space_group": "Pm", "property": "band gap under pressure", "method": {"name": "r²SCAN+rVV10, from cells of slightly less and more volume with the shape and atoms relaxed, at 0 K", "program": "dft", "known_error": "In our tests of r²SCAN on nine mostly stiff crystals without moments, the gap's dE/d ln V was on average 1.0 eV from the measured one and its dE/dP 7 meV per GPa, though a soft crystal's error per GPa can be many times that."}, "notes": ["Its molecules, chains or layers are only weakly bound to one another, so the modulus, and any slope per GPa, is rough.", "The slopes leave out spin–orbit coupling, which can change them.", "The remaining notes are on the crystal's structure and ground state.", "The gap in r²SCAN+rVV10 is typically 20 to 30% too narrow, by our tests."], "caution": "Some of these results are doubtful; see the notes after them.", "structure": {"cell": {"a": 5.125, "b": 3.616, "c": 9.001, "beta": 97.41}, "sites": [["Hf", "1a", 0, 0, 0], ["Zr", "1b", 0.4303, 0.5, 0.6905], ["S", "1a", 0.1865, 0, 0.516], ["S", "1a", 0.478, 0, 0.9007], ["S", "1a", 0.5898, 0, 0.5132], ["S", "1b", 0.2441, 0.5, 0.1722], ["S", "1b", 0.839, 0.5, 0.175], ["S", "1b", 0.9532, 0.5, 0.7931]], "relaxed_in": "r²SCAN+rVV10", "starting_structure": "a calculated one from the Materials Project"}, "values": {"gap_slope_with_pressure_meV_per_GPa": -26.5, "gap_slope_with_log_volume_eV": 1.02, "least_direct_gap_slope_with_log_volume_eV": null, "hydrostatic_bulk_modulus_GPa": 38.7}, "ground_state": {"method": "r²SCAN+rVV10", "program": "dft", "energy_above_hull_meV_per_atom": 0, "band_gap_eV": 1.41, "band_gap_with_spin_orbit_eV": 1.4, "magnetic_order": "none"}, "notes_on_the_results": {"notes": ["With 2% less and more volume (steps of 0.02 in ln V), and the shape and atoms relaxed, the pressure changes by +0.86 and −0.68 GPa, which is a bulk modulus of 38.7 GPa. Each 1% of volume changes a by 0.24%, b by 0.13% and c by 0.63%, and the angles too.", "The r²SCAN+rVV10 gap changes by −18 meV when squeezed and by +23 meV when stretched, so dE/d ln V is 1.02 eV and dE/dP is −26.5 meV per GPa.", "The least direct gap changes by −17 meV when squeezed and by −9 meV when stretched. Those make no single slope. The squeezed side alone gives a dE/d ln V of 0.85 eV and the stretched side −0.43, and neither counts as a result."]}, "run_times": {"this_property": ["r²SCAN+rVV10 relaxation in a fixed cell, 9 runs (8 atoms, 252 k-points): from 10 s (1 step) to 57 s (5 steps) on 16 vCPUs (AMD EPYC), summing to 3.9 min.", "r²SCAN+rVV10 single point with band energies, 3 runs (8 atoms, 60 k-points): from 14 s (bands at 57 k-points) to 17 s (bands at 56 k-points) on 4 vCPUs (AMD EPYC), summing to 47 s.", "Together these used 66 vCPU-minutes."]}}